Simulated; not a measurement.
{"formula": "C12H16O3", "space_group": "P-1", "property": "orbital make-up of the electronic states", "method": {"name": "r²SCAN+rVV10, with Löwdin's projections of the states", "program": "our DFT code", "known_error": "In our tests on 61 crystals, our DFT code and VASP agreed within 0.05 eV on a centre and 1 point on a share nine times in ten, but another choice of orbitals often changes a share by 10 to 60% of itself, and typically moves a centre by 0.1 eV, or by 0.3 for an early metal's d and 0.7 for a metal's p."}, "notes": ["Our DFT code projects the states on free atoms' orbitals, made orthogonal by Löwdin's method, and our own script averages over energy, so counts and shares are approximate.", "A shell's centre is the mean energy of the middle 80% of its filled states, over all its element's atoms, and its marks are the means around their 10% and 90% points. Its count includes its share of the bonds, so a formally empty shell has one too.", "What a shell has below the lowest energy that is counted, as in the 2s bands of N, O and F, is left out, so its count can be short.", "Energies are from the valence-band top, and states are counted down to −12 eV. A shell may have gaps between its marks, so its centre is a mean and needn't be a level. Weight in a distant band can pull a mark far out, and the centre too.", "The shares of the highest filled and the lowest empty state are means over any states that are degenerate with them. Those within 0.3 eV can differ, since a flatter band nearby can outweigh that state.", "The rest of the states lies in shells that aren't named, such as most elements' outer s, or in no orbital, as between the atoms.", "The remaining notes are on the crystal's structure and ground state.", "In a crystal of molecules, the gap in r²SCAN+rVV10 was typically 35 to 45% narrower than by G₀W₀ in our tests."], "structure": {"cell": {"a": 7.087, "b": 7.929, "c": 10.304, "alpha": 74.86, "beta": 69.11, "gamma": 88.66}, "sites": [["C", "2i", -0.0008, 0.27, 0.4914], ["C", "2i", 0.1404, 0.7402, 0.0925], ["C", "2i", 0.1655, 0.6943, 0.5729], ["C", "2i", 0.2007, 0.846, 0.6289], ["C", "2i", 0.2091, 0.885, 0.1184], ["C", "2i", 0.2347, 0.5828, 0.1146], ["C", "2i", 0.3558, 0.8177, 0.7017], ["C", "2i", 0.3702, 0.8762, 0.168], ["C", "2i", 0.3993, 0.9813, 0.7402], ["C", "2i", 0.3952, 0.5736, 0.1632], ["C", "2i", 0.4357, 0.0319, 0.1977], ["C", "2i", 0.4629, 0.7189, 0.1897], ["H", "2i", 0.0338, 0.8581, 0.4297], ["H", "2i", 0.0127, 0.3669, 0.5463], ["H", "2i", 0.0431, 0.3553, 0.9752], ["H", "2i", 0.0561, 0.8721, 0.7043], ["H", "2i", 0.1247, 0.5727, 0.6606], ["H", "2i", 0.1461, 0.2686, 0.4073], ["H", "2i", 0.1373, 1.0064, 0.0992], ["H", "2i", 0.2328, 0.3401, 0.1127], ["H", "2i", 0.2487, 0.965, 0.5384], ["H", "2i", 0.3071, 0.6739, 0.4911], ["H", "2i", 0.2617, 0.0162, 0.8169], ["H", "2i", 0.3004, 0.7079, 0.7993], ["H", "2i", 0.4103, 0.2909, 0.7744], ["H", "2i", 0.4425, 0.0937, 0.6441], ["H", "2i", 0.4647, 0.4509, 0.1795], ["H", "2i", 0.497, 0.7802, 0.6308], ["O", "2i", 0.0177, 0.2477, 0.9536], ["O", "2i", 0.1624, 0.4452, 0.0865], ["O", "2i", 0.3555, 0.171, 0.1762]], "relaxed_in": "r²SCAN+rVV10", "starting_structure": "a measured one from the Crystallography Open Database"}, "values": {"filled_shells": {"C 2p": {"electrons_per_atom": 2.8, "centre_eV": -4.74, "lower_mark_eV": -9.0, "upper_mark_eV": -1.5}, "H 1s": {"electrons_per_atom": 0.7, "centre_eV": -5.14, "lower_mark_eV": -9.8, "upper_mark_eV": -2.3}, "O 2p": {"electrons_per_atom": 4.6, "centre_eV": -4.71, "lower_mark_eV": -9.2, "upper_mark_eV": -0.8}}, "shares_within_0.3_eV_of_the_valence_band_top_percent": {"C 2p": 64, "O 2p": 34, "H 1s": 1, "the rest": 2}, "shares_within_0.3_eV_of_the_conduction_band_bottom_percent": {"C 2p": 71, "O 2p": 21, "H 1s": 4, "the rest": 3}, "shares_of_the_highest_filled_state_percent": {"C 2p": 63, "O 2p": 35, "H 1s": 1, "the rest": 1}, "shares_of_the_lowest_empty_state_percent": {"C 2p": 70, "O 2p": 21, "H 1s": 5, "the rest": 4}}, "ground_state": {"method": "r²SCAN+rVV10", "program": "our DFT code", "energy_above_hull_meV_per_atom": 131, "magnetic_order": "none"}, "notes_on_the_results": {"notes": ["The remaining notes are on the crystal's structure and ground state.", "Its volume ends 9% smaller than in the measured structure from which it began. The calculation leaves out thermal and zero-point expansion."]}, "run_times": {"this_property": ["Our DFT code, r²SCAN+rVV10 single point with density of states (62 atoms, 48 k-points, 432-point k-mesh for the density of states): 2.0 min on 16 vCPUs (AMD EPYC)."]}}